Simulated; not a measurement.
{"material": "amorphous Si₂₀In₁₂Te₆₈", "nominal_atomic_percent": {"In": 12.0, "Si": 20.0, "Te": 68.0}, "how_its_cells_were_made": "A learned potential (a NEP) cooled 6 melts of about 100 atoms (starting temperature 1200 K) at 0.7 K/ps, under 0.3 GPa, and another, PET-MAD, annealed them. VASP, in r²SCAN+rVV10 without spin, then relaxed each glass's atoms and volume at 0 K. The melts were cooled under a load, which was chosen to bring six trial glasses near their measured densities. So fast a quench leaves more disorder than a real glass has, and the composition may really crystallise or unmix.", "cell": "Number 5 of 6. One cell's values scatter about the glass's.", "atoms_in_the_cell": {"In": 12, "Si": 20, "Te": 68}, "structure": {"method": "A learned potential's quench, last relaxed in r²SCAN+rVV10 by our DFT code.", "cubic_cell_side_angstrom": 15.31, "positions_angstrom": {"In": [[7.85, 2.58, 0.49], [12.7, 3.68, 8.42], [3.21, 8.84, 4.54], [2.88, 14.31, 12.05], [14.53, 8.75, 14.69], [14.04, 13.93, 6.81], [5.92, 2.31, 7.56], [13.81, 3.58, 15.26], [9.19, 4.69, 4.33], [5.67, 6.49, 1.49], [11.44, 11.48, 14.4], [4.46, 4.93, 4.95]], "Si": [[15.13, 11.4, 12.44], [6.91, 5.76, 7.53], [9.23, 11.71, 7.98], [2.32, 15.21, 1.04], [13.01, 7.82, 6.69], [5.17, 11.23, 6.81], [6.19, 6.35, 13.03], [11.12, 1.72, 13.73], [4.89, 7.88, 11.85], [1.53, 2.41, 2.93], [8.74, 13.87, 14.22], [6.51, 14.59, 14.32], [12.34, 2.6, 11.94], [15.28, 11.08, 5.58], [6.82, 14.22, 8.51], [12.4, 6.87, 3.07], [0.68, 2.06, 11.05], [1.82, 7.95, 12.68], [7.5, 6.59, 9.67], [9.47, 13.88, 1.12]], "Te": [[3.49, 12.99, 1.06], [2.27, 3.07, 5.26], [1.05, 15.29, 14.06], [4.62, 12.95, 8.57], [11.72, 8.71, 15.05], [11.71, 12.87, 1.52], [14.85, 9.39, 7.55], [14.93, 8.92, 11.71], [13.9, 0.66, 11.2], [3.64, 9.65, 13.13], [10.0, 7.42, 3.83], [0.27, 3.48, 8.88], [2.8, 1.09, 10.17], [8.51, 3.81, 7.02], [12.98, 6.58, 8.95], [5.91, 1.66, 13.99], [5.0, 0.76, 5.53], [6.69, 4.71, 11.17], [0.47, 11.32, 14.88], [9.99, 15.16, 12.46], [3.58, 9.29, 7.28], [5.97, 14.35, 1.64], [3.59, 2.03, 1.45], [7.82, 12.32, 2.23], [4.69, 5.1, 14.58], [3.21, 6.49, 2.93], [10.23, 9.23, 11.09], [0.43, 6.39, 8.39], [12.71, 1.03, 0.2], [11.81, 2.03, 6.27], [6.58, 0.99, 9.9], [0.07, 4.29, 2.17], [1.3, 12.85, 6.72], [1.27, 12.44, 10.71], [1.26, 2.73, 13.51], [13.4, 4.75, 12.67], [10.6, 8.6, 6.45], [8.36, 7.2, 13.99], [13.94, 6.21, 4.99], [7.17, 8.68, 0.71], [5.33, 13.12, 12.7], [10.63, 3.0, 10.14], [2.97, 6.42, 11.05], [11.57, 3.41, 3.64], [9.72, 3.78, 14.14], [4.49, 12.37, 4.66], [8.28, 12.76, 10.01], [1.1, 6.72, 14.77], [10.32, 13.56, 6.65], [8.84, 0.7, 2.33], [0.47, 0.11, 2.77], [13.0, 11.92, 5.11], [7.51, 14.86, 6.12], [6.41, 8.83, 10.08], [14.37, 1.22, 5.71], [0.86, 10.01, 3.52], [7.64, 10.5, 6.42], [6.88, 4.14, 2.74], [11.58, 5.27, 1.24], [8.73, 11.45, 13.61], [12.0, 14.37, 8.7], [4.56, 4.79, 7.94], [12.83, 12.31, 12.11], [13.32, 9.09, 2.18], [9.99, 6.58, 10.36], [5.15, 10.2, 3.11], [6.56, 7.01, 5.42], [11.3, 10.41, 8.82]]}}, "density": {"method": "The volume that VASP's r²SCAN+rVV10 gave after the learned potential's quench.", "known_error": "It was about 4% under the measured density in 32 chalcogenide glasses and films.", "g_per_cm3": 4.91}, "thermal_conductivity": {"method": "Calculated by the harmonic theory of Allen and Feldman, in r²SCAN+rVV10 without spin, by our plane-wave PAW DFT code. That relaxed the cell's atoms again at its volume, to 0.003 eV/Å, and found its force constants by perturbation theory, at 300 eV and Γ. They were interpolated to 4×4×4 wavevectors, with the long-ranged forces of the Born charges. A mode's diffusivity sums its couplings to the others by the heat flux, and we gave that sum's delta function a Gaussian's standard deviation of 0.32 meV, which is four spacings of the lower half of the modes. The modes have Bose–Einstein statistics, and the structure is frozen at every temperature. Anharmonicity, the long free paths of sound waves, any electrons' heat and a film's interfaces are left out.", "known_error": "It usually reads low, and it failed its check on changes. For about 35 chalcogenide glasses and films at room temperature, it gave a median of about 0.75 of the measured value, and 0.6 to 1.15 for eight in ten. Most bulk selenides read about 0.7, as did Ge₂Sb₂Te₅, the best-measured film, while one laboratory's films and two Te-rich glasses mostly read high. It followed the changes among bulk Ge–Ga–Se glasses, but among like tellurides it did worse than assuming none. Other temperatures are unchecked, and many such glasses soften or crystallise below 600 K.", "at_300_k_w_per_m_k": 0.113, "along_x_y_and_z_at_300_k_w_per_m_k": [0.12, 0.114, 0.105], "by_temperature_w_per_m_k": {"100 K": 0.106, "150 K": 0.11, "200 K": 0.112, "250 K": 0.113, "300 K": 0.113, "400 K": 0.113, "500 K": 0.114, "600 K": 0.114}}, "dielectric_response": {"method": "Perturbation theory in r²SCAN+rVV10 by our DFT code, on one shifted k-point, with the ions' part from the harmonic modes at Γ. One soft mode can dominate that part in a cell.", "known_error": "These weren't checked against measurements, and defect levels in a quenched cell's gap can inflate them. In 99 chalcogenide cells the electronic constant was a median 6% above that of a method in VASP, and the static one 9%. In this cell, the program warned that the k-points may be too few for this response.", "electronic_dielectric_constant": 10.4, "static_dielectric_constant": 20.5, "mean_born_charges_e": {"In": 2.72, "Si": 1.86, "Te": -1.03}}, "run_times": ["r²SCAN+rVV10 relaxation, perturbation theory with a field and Allen–Feldman sums in our DFT code (100 atoms): 2,495 s on 16 vCPUs (AMD EPYC)."]}